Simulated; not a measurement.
{"material": "amorphous SiO₂/largely crystalline HfO₂ with an oxide layer of 50% Ce and 50% Cs, at 3.6×10¹⁴ cations/cm²", "family": "thinner and thicker dipole layers between amorphous silica and largely crystalline hafnia", "design": {"dopant": "Ce", "codopant": "Cs", "share": 50, "cations": 4}, "added_cations_1e14_per_cm2": {"Ce": 1.81, "Cs": 1.81}, "method": "Learned potentials made this structure. NEP89 quenched the two films, and PET-MAD relaxed them, and then, with every mass set to 25 u, melted the middle of the stack at 5000 K, held it at 3200 K for 4.5 ps, cooled it to 1400 K in 9 ps and then to 100 K, and relaxed it. r²SCAN at 500 eV (PAW, Γ point, dipole correction) then relaxed it for up to 12 steps, towards 0.12 eV/Å. Atoms tagged 0 stayed where the potentials put them, and those tagged 2 moved as one body. The undoped stacks' and crystalline oxides' values were calculated beforehand in the DFT code, with the same PAW files. A threshold shift is the vacuum step of a blank, which is the same stack with a layer of HfO₂, less this stack's. The blank's layer has as many cations as this one. What HSE06 adds to the blank is taken from a blank with eight. No cell was tested for whether bonds still join the silica to the hafnia.", "check_against_measurements": "At this dose the method failed its check. With La, Al and Y, mean shifts from the blank were 0.165 V off, where predicting no shift gives 0.166, though the three came out in the measured order. From the stack with no layer, which wasn't the check's zero, they were 0.05 V off. The measured values were interpolated or scaled from other doses, and the other elements and quantities are unchecked at this one. No measured shift was compared for Ce. No measured shift was compared for Cs.", "limits": "There is no silicon channel, gate metal or fixed charge, and the layer was put at the interface by hand. The potentials have no explicit long-range electrostatics. PET-MAD's energies favour large dipoles more than r²SCAN's do, so it probably exaggerates differences between layers. The slab's free faces can set its gap. The melt's height is fixed by an assumed volume for each oxide, which the added thickness mostly repeats.", "note": "This is one small glass. Its step scatters from glass to glass by 0.6 to 1.2 V, depending on the layer, so only the mean of many is a prediction. A state's shares are as the DFT code divides it among the atoms, and another division would give other shares.", "zero_of_the_shifts": "The blank only adds HfO₂ to HfO₂, which should shift nothing, yet its vacuum step lies 0.21 ± 0.05 V from that of the stack with no layer, for an unknown cause. So the zero of these shifts is unsure by about that much, and those from the blank were mostly more negative than the measured ones.", "threshold_shift_of_all_cells_V": {"mean": -0.886, "standard_error": 0.075, "cells": 119, "mean_from_the_stack_with_no_layer": -0.658}, "r2SCAN": {"vacuum_step_hafnia_less_silica_eV": -0.678, "slab_gap_eV": 1.834, "highest_filled_state_shares": {"Si": 0.0, "O": 0.95, "Hf": 0.05, "Ce": 0.0, "Cs": 0.0}, "lowest_empty_state_shares": {"Si": 0.0, "O": 0.03, "Hf": 0.0, "Ce": 0.97, "Cs": 0.0}, "threshold_shift_V": -0.978, "largest_force_left_eV_per_angstrom": 0.275, "dopants": {"Ce": {"effective_coordination_number": 4.33, "oxygen_bond_angstrom": 2.176, "share_of_its_oxygens_on_Si": 0.4, "share_of_its_oxygens_on_Hf": 0.7}, "Cs": {"effective_coordination_number": 8.71, "oxygen_bond_angstrom": 3.143, "share_of_its_oxygens_on_Si": 0.74, "share_of_its_oxygens_on_Hf": 0.47}}, "Si_O_Si_bridges": 44, "oxygens_on_one_Si": 8, "O_O_bonds": 0}, "structure_from_the_learned_potentials": {"cell_angstrom": [10.5, 10.5, 28.0], "elements": "Si O O Si O O Si O O O O O O O O O O O Si Si O Si O O O O Si Si O O Si O O Si Si O Si O Si Si O O O O Si Si O O O O O O O Si Si O O O Si Si Si O O Si O O O Si O O O Si O O O O Hf O O O O Hf O O O O Hf O O O O O O Hf O Hf O O Hf O O O O Hf Hf Hf Hf Hf O Hf Hf Hf Hf O Hf Hf Hf O Hf O O O O Hf O Hf O O O O O O O O O O Hf O O Hf O Hf O O O Ce Cs Ce O O O O Cs", "tags": "001001101000110110010000100110111011001001111000011011011100100101110101111211211112112222121222212212221121211121221122111221112212122211222112111111111", "positions_angstrom": [[9.808, 4.388, 5.992], [6.827, 3.411, 7.786], [8.636, 6.559, 11.983], [0.954, 9.727, 6.44], [6.502, 7.398, 5.444], [5.024, 6.93, 9.793], [3.043, 4.554, 9.263], [2.878, 5.903, 8.348], [10.062, 5.481, 9.968], [0.759, 0.532, 5.454], [5.803, 4.938, 5.996], [9.678, 7.114, 7.448], [5.773, 6.316, 12.148], [4.236, 0.16, 11.914], [9.866, 4.404, 7.607], [2.835, 8.193, 9.227], [2.355, 1.896, 11.363], [4.779, 7.23, 7.281], [6.358, 0.833, 6.428], [9.169, 1.723, 10.768], [8.28, 4.0, 5.598], [10.03, 7.358, 5.884], [0.396, 3.266, 5.5], [7.738, 0.859, 7.326], [6.405, 4.208, 10.302], [0.888, 8.255, 5.758], [6.811, 3.658, 6.19], [9.662, 6.815, 10.746], [1.995, 9.77, 11.021], [4.859, 0.7, 7.144], [10.448, 4.168, 9.123], [3.243, 7.402, 11.667], [5.412, 3.048, 12.534], [3.263, 0.778, 7.578], [5.796, 3.346, 9.021], [3.606, 4.994, 10.76], [3.914, 7.117, 8.624], [10.159, 9.804, 7.462], [6.329, 2.846, 11.243], [6.037, 6.415, 6.639], [4.265, 3.652, 8.605], [4.734, 1.363, 14.339], [5.76, 1.964, 9.946], [1.566, 3.894, 9.197], [4.444, 6.35, 11.224], [0.844, 1.93, 6.304], [7.196, 6.24, 7.798], [6.655, 10.052, 5.447], [10.175, 5.834, 5.318], [2.431, 0.224, 13.85], [9.723, 2.989, 9.949], [2.39, 1.992, 6.868], [0.6, 7.589, 10.942], [3.003, 0.547, 10.818], [7.415, 8.677, 5.841], [8.648, 7.668, 9.747], [4.821, 9.435, 14.374], [3.32, 0.73, 9.217], [9.21, 0.554, 7.973], [8.287, 7.394, 8.216], [4.002, 0.075, 13.579], [6.299, 2.237, 5.583], [8.869, 8.301, 5.196], [2.126, 8.19, 10.728], [10.222, 1.77, 7.504], [7.4, 5.321, 14.012], [9.998, 1.139, 11.988], [4.569, 2.952, 13.958], [7.6, 8.695, 7.483], [8.961, 0.576, 9.585], [2.43, 9.941, 7.108], [7.264, 6.501, 12.933], [3.841, 1.984, 17.772], [6.629, 0.316, 19.048], [6.198, 3.697, 19.2], [6.29, 8.988, 22.792], [6.418, 5.192, 15.828], [2.182, 7.175, 17.974], [2.792, 8.99, 22.794], [1.279, 2.993, 18.44], [2.871, 9.447, 19.227], [0.531, 1.6, 17.338], [7.183, 7.963, 13.648], [4.536, 6.585, 20.79], [3.02, 5.016, 19.276], [7.443, 6.959, 16.446], [4.535, 2.587, 22.366], [9.788, 6.549, 22.751], [1.038, 9.31, 20.981], [2.788, 3.736, 22.804], [7.816, 4.393, 17.016], [6.286, 1.294, 22.737], [2.698, 4.598, 16.774], [2.789, 10.425, 21.26], [1.031, 1.339, 20.781], [6.29, 10.425, 21.264], [4.534, 1.334, 20.78], [0.814, 2.391, 15.577], [9.79, 10.429, 21.267], [9.79, 8.992, 22.799], [6.423, 1.956, 17.056], [4.539, 9.308, 20.975], [8.039, 1.338, 20.785], [4.54, 7.841, 22.37], [9.002, 5.936, 17.399], [0.876, 8.867, 18.624], [1.036, 2.587, 22.371], [1.463, 4.467, 15.019], [6.283, 3.736, 22.794], [1.248, 4.906, 18.337], [7.861, 9.119, 18.472], [7.491, 2.21, 18.731], [8.041, 7.841, 22.371], [6.238, 8.192, 19.128], [6.287, 5.176, 21.27], [2.787, 5.176, 21.276], [4.257, 8.002, 19.025], [5.352, 3.69, 15.118], [1.039, 7.843, 22.376], [9.786, 1.296, 22.741], [2.224, 6.274, 14.812], [9.703, 10.036, 19.204], [0.44, 3.863, 13.423], [9.788, 5.179, 21.277], [8.042, 6.587, 20.789], [3.42, 6.535, 16.325], [9.531, 7.855, 18.029], [4.476, 8.362, 17.05], [8.039, 4.061, 20.984], [8.043, 9.31, 20.978], [0.146, 5.261, 16.523], [2.789, 6.548, 22.747], [7.043, 9.644, 16.671], [2.784, 1.294, 22.732], [1.038, 4.062, 20.989], [6.292, 6.545, 22.741], [6.186, 8.282, 15.353], [9.14, 1.886, 17.728], [4.534, 4.058, 20.979], [8.037, 2.59, 22.371], [9.786, 3.738, 22.803], [4.378, 3.826, 18.396], [4.993, 5.478, 17.409], [1.034, 6.59, 20.793], [5.068, 6.636, 15.105], [1.183, 1.906, 13.179], [6.666, 9.513, 10.916], [5.044, 0.495, 17.07], [3.019, 3.392, 13.942], [9.857, 5.217, 19.084], [7.759, 2.153, 11.547], [1.108, 10.184, 17.267], [8.223, 2.266, 14.653]]}, "structure_after_r2SCAN": {"cell_angstrom": [10.5, 10.5, 28.0], "elements": "Si O O Si O O Si O O O O O O O O O O O Si Si O Si O O O O Si Si O O Si O O Si Si O Si O Si Si O O O O Si Si O O O O O O O Si Si O O O Si Si Si O O Si O O O Si O O O Si O O O O Hf O O O O Hf O O O O Hf O O O O O O Hf O Hf O O Hf O O O O Hf Hf Hf Hf Hf O Hf Hf Hf Hf O Hf Hf Hf O Hf O O O O Hf O Hf O O O O O O O O O O Hf O O Hf O Hf O O O Ce Cs Ce O O O O Cs", "tags": "001001101000110110010000100110111011001001111000011011011100100101110101111211211112112222121222212212221121211121221122111221112212122211222112111111111", "positions_angstrom": [[9.808, 4.388, 5.992], [6.827, 3.411, 7.786], [8.738, 6.405, 11.904], [0.954, 9.727, 6.44], [6.502, 7.398, 5.444], [5.041, 6.905, 9.758], [3.043, 4.55, 9.254], [2.878, 5.903, 8.348], [10.208, 5.522, 9.893], [0.759, 0.532, 5.454], [5.803, 4.938, 5.996], [9.678, 7.114, 7.448], [5.844, 6.284, 12.051], [4.286, 0.4, 11.77], [9.866, 4.404, 7.607], [2.857, 8.21, 9.216], [2.254, 1.951, 11.269], [4.779, 7.23, 7.281], [6.358, 0.833, 6.428], [9.194, 1.74, 10.756], [8.28, 4.0, 5.598], [10.03, 7.358, 5.884], [0.396, 3.266, 5.5], [7.738, 0.859, 7.326], [6.439, 4.249, 10.273], [0.888, 8.255, 5.758], [6.811, 3.658, 6.19], [9.744, 6.808, 10.702], [2.06, 9.799, 11.018], [4.859, 0.7, 7.144], [10.486, 4.161, 9.1], [3.314, 7.434, 11.639], [5.539, 3.195, 12.583], [3.263, 0.778, 7.578], [5.799, 3.368, 9.026], [3.606, 5.001, 10.75], [3.914, 7.117, 8.624], [10.159, 9.804, 7.462], [6.372, 2.91, 11.246], [6.037, 6.415, 6.639], [4.265, 3.652, 8.605], [4.745, 1.49, 14.276], [5.759, 2.012, 9.977], [1.593, 3.851, 9.136], [4.479, 6.344, 11.195], [0.844, 1.93, 6.304], [7.196, 6.24, 7.798], [6.655, 10.052, 5.447], [10.175, 5.834, 5.318], [2.543, 0.225, 13.748], [9.737, 3.015, 9.943], [2.39, 1.992, 6.868], [0.648, 7.628, 10.941], [2.978, 0.632, 10.766], [7.415, 8.677, 5.841], [8.684, 7.658, 9.74], [5.079, 9.571, 13.918], [3.319, 0.767, 9.186], [9.21, 0.554, 7.973], [8.287, 7.394, 8.216], [4.1, 0.218, 13.409], [6.299, 2.237, 5.583], [8.869, 8.301, 5.196], [2.175, 8.22, 10.728], [10.222, 1.77, 7.504], [7.428, 5.318, 13.92], [10.024, 1.139, 11.962], [4.598, 3.086, 13.943], [7.6, 8.695, 7.483], [8.971, 0.589, 9.58], [2.43, 9.941, 7.108], [7.342, 6.471, 12.799], [3.959, 2.138, 17.246], [6.754, 0.567, 18.63], [6.023, 3.866, 18.554], [6.388, 9.256, 22.328], [6.404, 5.372, 15.701], [1.965, 7.424, 17.227], [2.89, 9.259, 22.33], [1.978, 3.53, 18.064], [2.992, 9.276, 18.802], [0.877, 2.047, 17.308], [7.343, 7.98, 13.383], [4.635, 6.853, 20.326], [3.144, 5.636, 18.809], [7.494, 7.103, 16.121], [4.633, 2.856, 21.902], [9.886, 6.817, 22.287], [1.136, 9.578, 20.517], [2.886, 4.004, 22.34], [7.87, 4.583, 16.847], [6.384, 1.563, 22.273], [2.842, 5.022, 16.254], [2.887, 10.693, 20.797], [1.129, 1.608, 20.317], [6.388, 10.694, 20.8], [4.632, 1.603, 20.316], [0.983, 2.677, 15.452], [9.888, 10.697, 20.803], [9.888, 9.261, 22.335], [6.748, 2.02, 16.582], [4.638, 9.576, 20.511], [8.137, 1.607, 20.321], [4.638, 8.11, 21.907], [9.088, 6.16, 16.996], [1.025, 9.118, 18.19], [1.134, 2.855, 21.907], [1.504, 4.701, 14.597], [6.381, 4.004, 22.33], [1.377, 5.471, 17.882], [8.029, 9.344, 18.12], [7.589, 2.587, 18.278], [8.139, 8.11, 21.907], [6.334, 8.391, 18.645], [6.385, 5.444, 20.806], [2.885, 5.445, 20.812], [4.472, 7.879, 18.458], [5.207, 3.854, 15.213], [1.137, 8.112, 21.912], [9.885, 1.565, 22.278], [2.205, 6.516, 14.221], [9.811, 10.298, 18.746], [0.462, 3.892, 13.127], [9.887, 5.447, 20.813], [8.14, 6.856, 20.325], [3.399, 6.941, 15.691], [9.608, 8.073, 17.616], [4.551, 8.644, 16.497], [8.137, 4.33, 20.52], [8.141, 9.578, 20.514], [0.192, 5.48, 16.067], [2.887, 6.816, 22.283], [7.222, 9.793, 16.293], [2.882, 1.562, 22.268], [1.136, 4.331, 20.525], [6.39, 6.814, 22.278], [6.308, 8.439, 15.037], [9.499, 2.432, 17.686], [4.632, 4.327, 20.515], [8.135, 2.858, 21.907], [9.884, 4.006, 22.339], [4.154, 4.089, 17.812], [4.949, 6.05, 17.192], [1.133, 6.858, 20.329], [5.167, 6.771, 14.707], [1.213, 1.91, 13.152], [6.612, 9.532, 10.827], [5.245, 0.637, 16.836], [3.067, 3.514, 13.73], [10.002, 5.479, 18.651], [7.792, 2.196, 11.52], [1.355, 10.621, 17.049], [8.472, 2.47, 14.489]]}, "run_times": ["melt and quench of 2 cells with the learned potential PET-MAD, 64 runs (153 atoms): 3,071 to 5,132 s each on 4 vCPUs (AMD EPYC, Intel Xeon).", "r²SCAN relaxation, 125 runs (153 atoms): 310 to 4,930 s each on 16 vCPUs (AMD EPYC, Intel Xeon).", "HSE06 single point, 4 runs (153 atoms): 398 to 984 s each on 16 vCPUs (AMD EPYC, Intel Xeon).", "r²SCAN relaxation, with no result as it passed its time limit: 21,604 s on 16 vCPUs (AMD EPYC)."]}